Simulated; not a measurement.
{"molecule": "SnCl4(py)", "what": "The cross section and rate for the ionisation of tetrachloro(pyridine)tin by electrons, with its polarisability, in the gas", "formula": "C5H5Cl4NSn", "ligands": {"py": "pyridine"}, "about": "Each species is calculated as one molecule in vacuum, in its lowest form found. Molecules are chosen to fill series, and some have never been made.", "series": ["The ions of MCl4(py), in the gas", "The ions of SnCl4L (L neutral), in the gas"], "method": {"structure": "The lowest form found of the neutral, a singlet, from starts that the learned potential OrbMol-v2 proposed. It was relaxed in ωB97X-D3(BJ), in PySCF.", "cross_section": "The binary-encounter-Bethe (BEB) model of Kim and Rudd (Phys. Rev. A 50, 3954), a formula with no fitted constant, on the binding and kinetic energies of Hartree–Fock orbitals from PySCF 2.15.1. Those are in def2-TZVP. The level with the largest share (73%) of the orbital that ωB97X-D3(BJ)'s ion lacks is moved to ωB97M-V's vertical ionisation energy, as is any that lies above that, and the others keep Hartree–Fock's energies, which are often too deep. The rates depend strongly on those levels, so they're rougher than the peak. It's the total over all the ions that a collision gives, but leaves out excitation followed by autoionisation. Orbitals of like energies are listed together. Atoms beyond Ne have that basis uncontracted, and SBKJC core potentials, after Huo and Kim (Chem. Phys. Lett. 319, 576). Ionisation from those cores is left out.", "on_G₀W₀'s_levels": "The same sum, on ωB97X-D3(BJ)'s orbitals in that basis, with their binding energies from PySCF's G₀W₀ (density-fitted, by analytic continuation), and with no level moved. Each estimates a band of the photoelectron spectrum, without spin–orbit coupling, though beyond about 20 eV a real band often breaks up into satellites. Levels that DFT puts deeper than 40 eV only keep DFT's energies, and are marked so. A level's make-up is Löwdin's, in the free atoms' orbitals.", "dipole_and_polarisability": "ωB97M-V without its VV10 term, in PySCF, with all electrons in x2c-TZVPPall and diffuse functions. The polarisability is the electronic part alone, from the dipole in small static fields."}, "checks_against_measurements": ["On 13 measured peak cross sections of main-group molecules (etchants, CO2 and halides of Si, Ga, Ge and Sn), BEB on Hartree–Fock's levels is off by a mean of 1.54 Å² (20.6%), and it misses the limits that were set beforehand (20% in values, 50% in their differences, and 85% of those with the right sign). Its mean signed error is -9.8%, and its largest is 3.71 Å². Its differences between related molecules are 38% off, and 10 of the 11 that are clearly not zero have the right sign. On those 13, BEB on G₀W₀'s levels is off by 22.7%, and misses the limits too. On 7 more (alcohols, oxides of nitrogen and C2H2), which are too few to judge, the two are off by 12.5% and 20.6%, or 16.1% and 19.5% with a rough value for SiMe4.", "The rates, and the cross sections away from the peak, aren't checked.", "On 240 measured photoelectron bands up to 20 eV, of 50 small closed-shell molecules with no metal (matched in order), G₀W₀ is off by a mean of 0.24 eV (1.6%) and at most 1.0 eV, which passes the limit of 3% that was set beforehand. On 58 measured first bands of closed shells, many with heavy atoms, G₀W₀ is off by a mean of 0.15 eV (1.3%) and at most 0.5 eV, which passes the limit of 3% that was set beforehand. Radicals' aren't checked.", "On 16 measured polarisabilities (of hydrides, halides, three metallocenes and OsO4), ωB97M-V is off by a mean of 0.31 Å³ (3.6%), which passes the limit of 6% that was set beforehand, as do its trends. It had no case like this one, so this counts as unchecked."], "vertical_ionisation_energy_eV": {"ωB97M-V": 10.57, "PBE0-D3(BJ)": 9.93, "r²SCAN-D4": 9.58, "B2GP-PLYP-D3(BJ)": 10.53}, "Hartree–Fock_orbitals_[binding_eV,kinetic_eV,electrons]": [[10.6, 29.0, 2], [11.6, 25.4, 4, "moved to the ionisation energy"], [11.9, 29.5, 2], [12.0, 25.8, 2], [12.6, 24.0, 4], [12.6, 30.1, 2], [12.9, 23.3, 6], [14.4, 29.6, 2], [14.5, 20.2, 2], [14.6, 23.3, 2], [15.5, 38.0, 2], [16.7, 29.2, 4], [17.6, 32.9, 2], [18.4, 24.7, 2], [19.0, 33.9, 2], [19.5, 42.2, 2], [21.2, 27.0, 2], [24.7, 42.2, 4], [28.4, 14.7, 2], [29.2, 14.4, 2], [29.2, 21.6, 2], [29.6, 36.8, 2], [29.9, 14.1, 2], [31.0, 42.9, 2], [36.1, 49.4, 2], [307.7, 435.9, 10], [425.7, 601.9, 2]], "BEB_cross_section_Å²": {"12 eV": 0.56, "15 eV": 3.48, "20 eV": 9.49, "30 eV": 18.1, "50 eV": 25.3, "70 eV": 26.7, "100 eV": 25.9, "200 eV": 20.3, "500 eV": 11.7, "1000 eV": 7.08}, "its_peak": {"eV": 72, "Å²": 26.7}, "BEB_rate_coefficient_for_Maxwellian_electrons_m³_per_s": {"kT = 2 eV": {"value": 4.9e-16, "with_the_methods'_highest_and_lowest_ionisation_energies": [4.9e-16, 6.5e-16]}, "kT = 3 eV": {"value": 4.6e-15, "with_the_methods'_highest_and_lowest_ionisation_energies": [4.6e-15, 5.5e-15]}, "kT = 5 eV": {"value": 3.3e-14, "with_the_methods'_highest_and_lowest_ionisation_energies": [3.3e-14, 3.6e-14]}, "kT = 10 eV": {"value": 1.8e-13, "with_the_methods'_highest_and_lowest_ionisation_energies": [1.8e-13, 1.9e-13]}}, "on_G₀W₀'s_levels": {"G₀W₀_levels_[binding_eV,kinetic_eV,electrons,make-up]": [[10.8, 25.5, 4, "91% Cl 3p"], [10.8, 29.2, 2, "74% C 2p, 24% Cl 3p"], [11.3, 26.1, 2, "95% Cl 3p"], [11.5, 30.9, 4, "67% Cl 3p"], [11.6, 25.6, 2, "84% Cl 3p"], [11.9, 23.9, 6, "94% Cl 3p"], [12.2, 27.0, 2, "44% C 2p, 42% Cl 3p"], [13.2, 30.8, 2, "39% Cl 3p, 26% C 2p"], [13.5, 20.5, 4, "78% Cl 3p"], [14.2, 38.6, 2, "61% C 2p, 29% H 1s"], [15.1, 30.6, 2, "58% C 2p, 36% N 2p"], [15.4, 32.5, 2, "39% C 2p"], [16.1, 33.5, 2, "70% C 2p, 24% H 1s"], [17.1, 26.5, 2, "24% Cl 3p"], [17.1, 30.2, 2, "40% C 2p, 25% H 1s"], [17.4, 42.4, 2, "74% C 2p"], [19.1, 26.9, 2, "47% C 2p, 21% H 1s"], [21.8, 43.0, 4, "42% C 2p, 29% C 2s"], [23.9, 14.9, 2, "90% Cl 3s"], [24.6, 14.5, 2, "87% Cl 3s"], [24.8, 23.2, 2, "64% Cl 3s"], [25.3, 15.1, 2, "76% Cl 3s"], [25.4, 36.4, 2, "43% C 2s, 22% Cl 3s"], [26.4, 42.8, 2, "52% C 2s, 25% C 2p"], [30.5, 50.0, 2, "39% N 2s, 32% C 2s"], [281.6, 435.4, 10, "99% C 1s", "DFT's"], [394.4, 601.3, 2, "100% N 1s", "DFT's"]], "BEB_cross_section_Å²": {"12 eV": 0.677, "15 eV": 4.57, "20 eV": 11.5, "30 eV": 21.2, "50 eV": 28.8, "70 eV": 30.1, "100 eV": 28.9, "200 eV": 22.4, "500 eV": 12.9, "1000 eV": 7.75}, "its_peak": {"eV": 70, "Å²": 30.1}, "BEB_rate_coefficient_for_Maxwellian_electrons_m³_per_s": {"kT = 2 eV": 6.2e-16, "kT = 3 eV": 5.8e-15, "kT = 5 eV": 4e-14, "kT = 10 eV": 2.1e-13}, "agreement": "Its first level, at 10.72 eV, is 1% above ωB97M-V's vertical ionisation energy without its spin–orbit shift. Its peak is 13% above that on Hartree–Fock's levels, and its rate at kT = 3 eV is 25% above theirs."}, "in_ωB97M-V": {"dipole_moment_D": 8.63, "mean_polarisability_Å³": 23.4}, "atoms_in_ωB97X-D3(BJ)_Å": "Sn 0.000 0.000 0.000; Cl 0.153 2.061 1.042; Cl -0.462 -0.065 -2.268; Cl -0.391 -1.885 1.284; Cl 2.295 -0.336 -0.210; C -2.725 1.535 -0.485; C -4.055 1.930 -0.483; C -4.985 1.152 0.208; C -4.543 0.009 0.870; C -3.190 -0.317 0.818; N -2.306 0.433 0.153; H -1.963 2.113 -1.012; H -4.352 2.835 -1.017; H -6.041 1.435 0.229; H -5.231 -0.632 1.425; H -2.792 -1.199 1.320", "run_times": ["ωB97X-D3(BJ) relaxations of a neutral species, with its vibrations, and its single points in four functionals and with spin–orbit coupling, and its ions at that structure, its Hartree–Fock orbitals and its dipole in small fields, in PySCF (16 atoms): 958 s on 16 vCPUs (AMD EPYC).", "ωB97X-D3(BJ) single points of a neutral and its cation, with the neutral's Hartree–Fock orbitals and G0W0 levels, in PySCF (16 atoms): 488 s on 16 vCPUs (AMD EPYC)."]}